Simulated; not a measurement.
{"series": "the dangling bonds of one stack, in a stack of Al₂O₃ on Ga-terminated GaAs(001)", "what_changes": "its site", "about": "These values are gathered from the members' own records, and the series may have further members that aren't given here. A pair of members is compared in the methods that have both. The methods disagree on it if two put it in opposite orders, each by more than any stated margin, and it's otherwise too close to tell if one is within that margin. Signs are counted likewise. A percentage is null where the mean size is within the margin. Agreement between methods doesn't show that they're right.", "quantities": [{"quantity": "the level +1/0, in eV over the valence edge of GaAs", "methods_and_checks": ["Plane-wave PAW DFT, with waves that fade out about a cutoff of 510 eV and end at 561, the one k-point (¼, ¼, ¼) and 0.01 eV of Gaussian smearing. The meta-GGA r²SCAN and the screened hybrid HSE06 each relaxed all the atoms, at a fixed lattice. Each cell is a periodic stack of 200 to 350 atoms or so, and a charge's images are corrected for in a model of layered dielectrics. Each charge has the lowest form that a search found near that site with the charge kept at the defect. Where a level lies outside the stack's gap, one of its charges is only metastable, and may lie several eV over a form that gives its carrier to the bands. A layer's band edges are calculated apart, in the same functional on a k-mesh, and lined up by the potential at its inner atoms. They are the bulk material's, and lack a thin layer's confinement, though a monolayer's are those of the lone sheet. A crystal's have r²SCAN's shift from spin–orbit coupling, which nothing else has, and a glass's lie in the tails of its bands. Against 10 measured levels of dangling bonds at Si and SiC under SiO₂, HSE06 was 0.58 eV off on average (28% of the gap). That failed our check, as it did no better between like cases than predicting no change. On Si its +1/0 levels were on average 0.31 eV too low (28%), and its 0/−1 levels 0.13 eV too high (12%). On SiC those of a C adatom over a second-layer C, which may not be the measured centre, were 2.01 eV too high (62%). Against 46 measured levels of main-group defects in bulk crystals, placed in the middle of such stacks' channels, HSE06 gave a value for 43, and was 0.13 eV off on average (7% of the gap). That missed our marks, but beat predicting no change between like cases. Against 24 measured levels of transition metals placed likewise, HSE06 was 0.18 eV off on average (13% of the gap). That passed our check. Against 9 measured levels in insulators, which are less surely assigned, HSE06 gave a value for 7, and was 0.54 eV off on average (8% of the insulator's calculated gap), mostly too low. That missed our marks, but beat predicting no change between like cases. Against 36 measured valence offsets at insulators, HSE06 was 0.73 eV off on average (36% of their size), mostly too low. That missed our marks, but beat predicting no change between like cases. HSE06's isotropic hyperfine couplings were a median of 22% from 9 measured ones. That missed our marks, but beat predicting no change between like cases."], "members": [{"member": "a dangling bond on Ga, backed by two As and one O, 0.5 Å into the GaAs from interface 2, the lower cation-terminated (001) face of GaAs under Al₂O₃ (at H121)", "HSE06": 0.86, "HISS": 1.04, "TASK": 0.64, "r²SCAN": 0.54}, {"member": "a dangling bond on Ga, backed by two As and one O, 0.7 Å into the GaAs from interface 1, the upper cation-terminated (001) face of GaAs under Al₂O₃ (at H115)", "note": "In HSE06 these two charges are never the lowest together. In charge +1 the atoms ended in different forms in HSE06 and r²SCAN, so part of their difference is one of structure.", "HSE06": 1.15, "HISS": 1.4, "TASK": 1.02, "r²SCAN": 0.78}], "agreement": {"margin": 0.05, "HISS against HSE06": {"on_each_member's_sign": {"agree": 2, "disagree": 0}, "on_each_pair's_order": {"agree": 1, "disagree": 0}, "mean_difference": 0.215, "mean_absolute_difference_as_percent_of_the_mean_size": 21.4, "mean_absolute_difference_in_changes_between_members_as_percent_of_their_mean_size": 24.1}, "TASK against HSE06": {"on_each_member's_sign": {"agree": 2, "disagree": 0}, "on_each_pair's_order": {"agree": 1, "disagree": 0}, "mean_difference": -0.175, "mean_absolute_difference_as_percent_of_the_mean_size": 17.4, "mean_absolute_difference_in_changes_between_members_as_percent_of_their_mean_size": 31.0}, "r²SCAN against HSE06": {"on_each_member's_sign": {"agree": 2, "disagree": 0}, "on_each_pair's_order": {"agree": 1, "disagree": 0}, "mean_difference": -0.345, "mean_absolute_difference_as_percent_of_the_mean_size": 34.3, "mean_absolute_difference_in_changes_between_members_as_percent_of_their_mean_size": 17.2}}}, {"quantity": "the level 0/−1, in eV over the valence edge of GaAs", "methods_and_checks": ["Plane-wave PAW DFT, with waves that fade out about a cutoff of 510 eV and end at 561, the one k-point (¼, ¼, ¼) and 0.01 eV of Gaussian smearing. The meta-GGA r²SCAN and the screened hybrid HSE06 each relaxed all the atoms, at a fixed lattice. Each cell is a periodic stack of 200 to 350 atoms or so, and a charge's images are corrected for in a model of layered dielectrics. Each charge has the lowest form that a search found near that site with the charge kept at the defect. Where a level lies outside the stack's gap, one of its charges is only metastable, and may lie several eV over a form that gives its carrier to the bands. A layer's band edges are calculated apart, in the same functional on a k-mesh, and lined up by the potential at its inner atoms. They are the bulk material's, and lack a thin layer's confinement, though a monolayer's are those of the lone sheet. A crystal's have r²SCAN's shift from spin–orbit coupling, which nothing else has, and a glass's lie in the tails of its bands. Against 10 measured levels of dangling bonds at Si and SiC under SiO₂, HSE06 was 0.58 eV off on average (28% of the gap). That failed our check, as it did no better between like cases than predicting no change. On Si its +1/0 levels were on average 0.31 eV too low (28%), and its 0/−1 levels 0.13 eV too high (12%). On SiC those of a C adatom over a second-layer C, which may not be the measured centre, were 2.01 eV too high (62%). Against 46 measured levels of main-group defects in bulk crystals, placed in the middle of such stacks' channels, HSE06 gave a value for 43, and was 0.13 eV off on average (7% of the gap). That missed our marks, but beat predicting no change between like cases. Against 24 measured levels of transition metals placed likewise, HSE06 was 0.18 eV off on average (13% of the gap). That passed our check. Against 9 measured levels in insulators, which are less surely assigned, HSE06 gave a value for 7, and was 0.54 eV off on average (8% of the insulator's calculated gap), mostly too low. That missed our marks, but beat predicting no change between like cases. Against 36 measured valence offsets at insulators, HSE06 was 0.73 eV off on average (36% of their size), mostly too low. That missed our marks, but beat predicting no change between like cases. HSE06's isotropic hyperfine couplings were a median of 22% from 9 measured ones. That missed our marks, but beat predicting no change between like cases."], "members": [{"member": "a dangling bond on Ga, backed by two As and one O, 0.5 Å into the GaAs from interface 2, the lower cation-terminated (001) face of GaAs under Al₂O₃ (at H121)", "HSE06": 1.05, "HISS": 1.34, "TASK": 1.07, "r²SCAN": 0.8}, {"member": "a dangling bond on Ga, backed by two As and one O, 0.7 Å into the GaAs from interface 1, the upper cation-terminated (001) face of GaAs under Al₂O₃ (at H115)", "note": "In HSE06 these two charges are never the lowest together. In charge +1 the atoms ended in different forms in HSE06 and r²SCAN, so part of their difference is one of structure.", "HSE06": 1.12, "HISS": 1.26, "TASK": 1.19, "r²SCAN": 0.92}], "agreement": {"margin": 0.05, "HISS against HSE06": {"on_each_member's_sign": {"agree": 2, "disagree": 0}, "on_each_pair's_order": {"agree": 0, "disagree": 1}, "mean_difference": 0.215, "mean_absolute_difference_as_percent_of_the_mean_size": 19.8, "mean_absolute_difference_in_changes_between_members_as_percent_of_their_mean_size": 214.3}, "TASK against HSE06": {"on_each_member's_sign": {"agree": 2, "disagree": 0}, "on_each_pair's_order": {"agree": 1, "disagree": 0}, "mean_difference": 0.045, "mean_absolute_difference_as_percent_of_the_mean_size": 4.1, "mean_absolute_difference_in_changes_between_members_as_percent_of_their_mean_size": 71.4}, "r²SCAN against HSE06": {"on_each_member's_sign": {"agree": 2, "disagree": 0}, "on_each_pair's_order": {"agree": 1, "disagree": 0}, "mean_difference": -0.225, "mean_absolute_difference_as_percent_of_the_mean_size": 20.7, "mean_absolute_difference_in_changes_between_members_as_percent_of_their_mean_size": 71.4}}}, {"quantity": "the formation energy of charge +1, in eV, from the site with its H, with atoms exchanged with their elements and the Fermi level at the valence edge of GaAs", "methods_and_checks": ["Plane-wave PAW DFT, with waves that fade out about a cutoff of 510 eV and end at 561, the one k-point (¼, ¼, ¼) and 0.01 eV of Gaussian smearing. The meta-GGA r²SCAN and the screened hybrid HSE06 each relaxed all the atoms, at a fixed lattice. Each cell is a periodic stack of 200 to 350 atoms or so, and a charge's images are corrected for in a model of layered dielectrics. Each charge has the lowest form that a search found near that site with the charge kept at the defect. Where a level lies outside the stack's gap, one of its charges is only metastable, and may lie several eV over a form that gives its carrier to the bands. A layer's band edges are calculated apart, in the same functional on a k-mesh, and lined up by the potential at its inner atoms. They are the bulk material's, and lack a thin layer's confinement, though a monolayer's are those of the lone sheet. A crystal's have r²SCAN's shift from spin–orbit coupling, which nothing else has, and a glass's lie in the tails of its bands. Against 10 measured levels of dangling bonds at Si and SiC under SiO₂, HSE06 was 0.58 eV off on average (28% of the gap). That failed our check, as it did no better between like cases than predicting no change. On Si its +1/0 levels were on average 0.31 eV too low (28%), and its 0/−1 levels 0.13 eV too high (12%). On SiC those of a C adatom over a second-layer C, which may not be the measured centre, were 2.01 eV too high (62%). Against 46 measured levels of main-group defects in bulk crystals, placed in the middle of such stacks' channels, HSE06 gave a value for 43, and was 0.13 eV off on average (7% of the gap). That missed our marks, but beat predicting no change between like cases. Against 24 measured levels of transition metals placed likewise, HSE06 was 0.18 eV off on average (13% of the gap). That passed our check. Against 9 measured levels in insulators, which are less surely assigned, HSE06 gave a value for 7, and was 0.54 eV off on average (8% of the insulator's calculated gap), mostly too low. That missed our marks, but beat predicting no change between like cases. Against 36 measured valence offsets at insulators, HSE06 was 0.73 eV off on average (36% of their size), mostly too low. That missed our marks, but beat predicting no change between like cases. HSE06's isotropic hyperfine couplings were a median of 22% from 9 measured ones. That missed our marks, but beat predicting no change between like cases."], "members": [{"member": "a dangling bond on Ga, backed by two As and one O, 0.5 Å into the GaAs from interface 2, the lower cation-terminated (001) face of GaAs under Al₂O₃ (at H121)", "HSE06": 0.09, "HISS": 0.03, "r²SCAN": 0.4}, {"member": "a dangling bond on Ga, backed by two As and one O, 0.7 Å into the GaAs from interface 1, the upper cation-terminated (001) face of GaAs under Al₂O₃ (at H115)", "note": "In charge +1 the atoms ended in different forms in HSE06 and r²SCAN, so part of their difference is one of structure.", "HSE06": -0.28, "HISS": -0.43, "r²SCAN": 0.07}], "agreement": {"margin": 0.05, "all methods": {"on_each_member's_sign": {"agree": 0, "disagree": 1, "too_close_to_tell": 1}, "on_each_pair's_order": {"agree": 1, "disagree": 0}}, "HISS against HSE06": {"on_each_member's_sign": {"agree": 1, "disagree": 0, "too_close_to_tell": 1}, "on_each_pair's_order": {"agree": 1, "disagree": 0}, "mean_difference": -0.105, "mean_absolute_difference_as_percent_of_the_mean_size": 56.8, "mean_absolute_difference_in_changes_between_members_as_percent_of_their_mean_size": 24.3}, "r²SCAN against HSE06": {"on_each_member's_sign": {"agree": 1, "disagree": 1}, "on_each_pair's_order": {"agree": 1, "disagree": 0}, "mean_difference": 0.33, "mean_absolute_difference_as_percent_of_the_mean_size": 178.4, "mean_absolute_difference_in_changes_between_members_as_percent_of_their_mean_size": 10.8}}}, {"quantity": "the formation energy of charge 0, in eV, from the site with its H, with atoms exchanged with their elements", "methods_and_checks": ["Plane-wave PAW DFT, with waves that fade out about a cutoff of 510 eV and end at 561, the one k-point (¼, ¼, ¼) and 0.01 eV of Gaussian smearing. The meta-GGA r²SCAN and the screened hybrid HSE06 each relaxed all the atoms, at a fixed lattice. Each cell is a periodic stack of 200 to 350 atoms or so, and a charge's images are corrected for in a model of layered dielectrics. Each charge has the lowest form that a search found near that site with the charge kept at the defect. Where a level lies outside the stack's gap, one of its charges is only metastable, and may lie several eV over a form that gives its carrier to the bands. A layer's band edges are calculated apart, in the same functional on a k-mesh, and lined up by the potential at its inner atoms. They are the bulk material's, and lack a thin layer's confinement, though a monolayer's are those of the lone sheet. A crystal's have r²SCAN's shift from spin–orbit coupling, which nothing else has, and a glass's lie in the tails of its bands. Against 10 measured levels of dangling bonds at Si and SiC under SiO₂, HSE06 was 0.58 eV off on average (28% of the gap). That failed our check, as it did no better between like cases than predicting no change. On Si its +1/0 levels were on average 0.31 eV too low (28%), and its 0/−1 levels 0.13 eV too high (12%). On SiC those of a C adatom over a second-layer C, which may not be the measured centre, were 2.01 eV too high (62%). Against 46 measured levels of main-group defects in bulk crystals, placed in the middle of such stacks' channels, HSE06 gave a value for 43, and was 0.13 eV off on average (7% of the gap). That missed our marks, but beat predicting no change between like cases. Against 24 measured levels of transition metals placed likewise, HSE06 was 0.18 eV off on average (13% of the gap). That passed our check. Against 9 measured levels in insulators, which are less surely assigned, HSE06 gave a value for 7, and was 0.54 eV off on average (8% of the insulator's calculated gap), mostly too low. That missed our marks, but beat predicting no change between like cases. Against 36 measured valence offsets at insulators, HSE06 was 0.73 eV off on average (36% of their size), mostly too low. That missed our marks, but beat predicting no change between like cases. HSE06's isotropic hyperfine couplings were a median of 22% from 9 measured ones. That missed our marks, but beat predicting no change between like cases."], "members": [{"member": "a dangling bond on Ga, backed by two As and one O, 0.5 Å into the GaAs from interface 2, the lower cation-terminated (001) face of GaAs under Al₂O₃ (at H121)", "HSE06": 0.96, "HISS": 1.07, "r²SCAN": 0.94}, {"member": "a dangling bond on Ga, backed by two As and one O, 0.7 Å into the GaAs from interface 1, the upper cation-terminated (001) face of GaAs under Al₂O₃ (at H115)", "note": "In charge +1 the atoms ended in different forms in HSE06 and r²SCAN, so part of their difference is one of structure.", "HSE06": 0.87, "HISS": 0.97, "r²SCAN": 0.85}], "agreement": {"margin": 0.05, "all methods": {"on_each_member's_sign": {"agree": 2, "disagree": 0}, "on_each_pair's_order": {"agree": 1, "disagree": 0}}, "HISS against HSE06": {"on_each_member's_sign": {"agree": 2, "disagree": 0}, "on_each_pair's_order": {"agree": 1, "disagree": 0}, "mean_difference": 0.105, "mean_absolute_difference_as_percent_of_the_mean_size": 11.5, "mean_absolute_difference_in_changes_between_members_as_percent_of_their_mean_size": 11.1}, "r²SCAN against HSE06": {"on_each_member's_sign": {"agree": 2, "disagree": 0}, "on_each_pair's_order": {"agree": 1, "disagree": 0}, "mean_difference": -0.02, "mean_absolute_difference_as_percent_of_the_mean_size": 2.2, "mean_absolute_difference_in_changes_between_members_as_percent_of_their_mean_size": 0.0}}}, {"quantity": "the formation energy of charge −1, in eV, from the site with its H, with atoms exchanged with their elements and the Fermi level at the valence edge of GaAs", "methods_and_checks": ["Plane-wave PAW DFT, with waves that fade out about a cutoff of 510 eV and end at 561, the one k-point (¼, ¼, ¼) and 0.01 eV of Gaussian smearing. The meta-GGA r²SCAN and the screened hybrid HSE06 each relaxed all the atoms, at a fixed lattice. Each cell is a periodic stack of 200 to 350 atoms or so, and a charge's images are corrected for in a model of layered dielectrics. Each charge has the lowest form that a search found near that site with the charge kept at the defect. Where a level lies outside the stack's gap, one of its charges is only metastable, and may lie several eV over a form that gives its carrier to the bands. A layer's band edges are calculated apart, in the same functional on a k-mesh, and lined up by the potential at its inner atoms. They are the bulk material's, and lack a thin layer's confinement, though a monolayer's are those of the lone sheet. A crystal's have r²SCAN's shift from spin–orbit coupling, which nothing else has, and a glass's lie in the tails of its bands. Against 10 measured levels of dangling bonds at Si and SiC under SiO₂, HSE06 was 0.58 eV off on average (28% of the gap). That failed our check, as it did no better between like cases than predicting no change. On Si its +1/0 levels were on average 0.31 eV too low (28%), and its 0/−1 levels 0.13 eV too high (12%). On SiC those of a C adatom over a second-layer C, which may not be the measured centre, were 2.01 eV too high (62%). Against 46 measured levels of main-group defects in bulk crystals, placed in the middle of such stacks' channels, HSE06 gave a value for 43, and was 0.13 eV off on average (7% of the gap). That missed our marks, but beat predicting no change between like cases. Against 24 measured levels of transition metals placed likewise, HSE06 was 0.18 eV off on average (13% of the gap). That passed our check. Against 9 measured levels in insulators, which are less surely assigned, HSE06 gave a value for 7, and was 0.54 eV off on average (8% of the insulator's calculated gap), mostly too low. That missed our marks, but beat predicting no change between like cases. Against 36 measured valence offsets at insulators, HSE06 was 0.73 eV off on average (36% of their size), mostly too low. That missed our marks, but beat predicting no change between like cases. HSE06's isotropic hyperfine couplings were a median of 22% from 9 measured ones. That missed our marks, but beat predicting no change between like cases."], "members": [{"member": "a dangling bond on Ga, backed by two As and one O, 0.5 Å into the GaAs from interface 2, the lower cation-terminated (001) face of GaAs under Al₂O₃ (at H121)", "HSE06": 2.01, "HISS": 2.41, "r²SCAN": 1.74}, {"member": "a dangling bond on Ga, backed by two As and one O, 0.7 Å into the GaAs from interface 1, the upper cation-terminated (001) face of GaAs under Al₂O₃ (at H115)", "note": "In charge +1 the atoms ended in different forms in HSE06 and r²SCAN, so part of their difference is one of structure.", "HSE06": 1.98, "HISS": 2.23, "r²SCAN": 1.76}], "agreement": {"margin": 0.05, "all methods": {"on_each_member's_sign": {"agree": 2, "disagree": 0}, "on_each_pair's_order": {"agree": 0, "disagree": 0, "too_close_to_tell": 1}}, "HISS against HSE06": {"on_each_member's_sign": {"agree": 2, "disagree": 0}, "on_each_pair's_order": {"agree": 0, "disagree": 0, "too_close_to_tell": 1}, "mean_difference": 0.325, "mean_absolute_difference_as_percent_of_the_mean_size": 16.3, "mean_absolute_difference_in_changes_between_members_as_percent_of_their_mean_size": null}, "r²SCAN against HSE06": {"on_each_member's_sign": {"agree": 2, "disagree": 0}, "on_each_pair's_order": {"agree": 0, "disagree": 0, "too_close_to_tell": 1}, "mean_difference": -0.245, "mean_absolute_difference_as_percent_of_the_mean_size": 12.3, "mean_absolute_difference_in_changes_between_members_as_percent_of_their_mean_size": null}}}]}